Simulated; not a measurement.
{"formula": "Ba2BiAlO6", "space_group": "R-3m", "property": "Bader charges", "method": {"name": "r²SCAN, with Bader's analysis of the density", "program": "our DFT code", "known_error": "In our tests on over 100 crystals, our DFT code's and VASP's mean charges of an element differed by 0.01 e in the median, and by about 0.3 e at most, in perchlorates, where our DFT code's match a calculation with all the electrons."}, "notes": ["A Bader charge is not an oxidation state: in a salt it's usually smaller, and in an alloy it also counts how the atoms share the space.", "Our own script averages the atoms' charges, and gives any maximum of the density on a bond between two like atoms of a non-metal or metalloid to those atoms.", "The values leave out spin–orbit coupling.", "The remaining notes are on the crystal's structure and ground state.", "The gap in r²SCAN is typically 20 to 30% too narrow, by our tests."], "values": {"mean_charges_e": {"Ba": 1.61, "Bi": 2.54, "Al": 2.58, "O": -1.39}, "mean_basin_volumes_Å3": {"Ba": 22.5, "Bi": 11.9, "Al": 3.3, "O": 13.7}}, "structure": {"cell": {"a": 5.834, "c": 28.952}, "sites": [["Ba", "6c", 0, 0, 0.1318], ["Ba", "6c", 0, 0, 0.284], ["Bi", "6c", 0, 0, 0.4074], ["Al", "3a", 0, 0, 0], ["Al", "3b", 0, 0, 0.5], ["O", "18h", 0.1511, 0.8489, 0.4588], ["O", "18h", 0.1567, 0.8433, 0.0385]], "relaxed_in": "r²SCAN", "starting_structure": "a calculated one from the Alexandria database"}, "ground_state": {"method": "r²SCAN", "program": "our DFT code", "energy_above_hull_meV_per_atom": 54, "magnetic_order": "none"}, "run_times": {"this_property": ["Our DFT code, r²SCAN single point with Bader charges (20 atoms, 196 k-points): 33 s on 4 vCPUs (Intel Xeon)."]}}